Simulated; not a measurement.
{"formula": "Na2CeMgSe4", "space_group": "P2/m", "property": "band gap", "method": {"name": "HSE06, without phonons or spin–orbit coupling, but for the values that name the coupling", "program": "dft", "known_error": "In our three tests on gaps that end in an empty f level, HSE06 without spin–orbit coupling lay 0 to 1.1 eV above the measured optical gap."}, "notes": ["HSE06's band edges were sought on its k-mesh, at points where the ground state's bands lie at or near their edges, and where its own levels pointed to a narrower gap. So a place that symmetry doesn't fix is usually taken from those bands, and is only rough.", "The change that spin–orbit coupling makes to the gap is from HSE06 made self-consistent with it.", "Coordinates of k are in the reciprocal axes of the conventional cell.", "The remaining notes are on the crystal's structure and ground state.", "r²SCAN leaves the 4f electron of trivalent Ce at the Fermi level, which can make an insulator a metal. A partly filled 4f shell has several states in r²SCAN, and a calculation can end in one that is up to 0.1 eV per atom above the lowest."], "caution": "The crystal's structure or ground state is in some doubt; see the notes after the results.", "structure": {"cell": {"a": 6.927, "b": 4.12, "c": 7.241, "beta": 108.98}, "sites": [["Na", "1a", 0, 0, 0], ["Na", "1e", 0.5, 0.5, 0], ["Ce", "1f", 0, 0.5, 0.5], ["Mg", "1g", 0.5, 0, 0.5], ["Se", "2m", 0.2494, 0, 0.7334], ["Se", "2n", 0.2643, 0.5, 0.277]], "relaxed_in": "r²SCAN+rVV10", "starting_structure": "a calculated one from the Alexandria database"}, "values": {"band_gap_eV": 1.85, "gap_type": "indirect", "valence_top_at": "near k = (0, 0.05, 0)", "conduction_bottom_at": "zone-boundary point k = (0.5, 0.5, 0)", "least_direct_gap_eV": 1.89, "least_direct_gap_at": "zone-boundary point k = (0, 0.5, 0)", "band_gap_with_spin_orbit_eV": 1.71, "valence_top_with_spin_orbit_at": "Γ", "least_direct_gap_with_spin_orbit_eV": 1.77}, "ground_state": {"method": "r²SCAN+rVV10", "program": "dft", "energy_above_hull_meV_per_atom": 16, "band_gap_eV": 1.05, "magnetic_order": "none"}, "notes_on_the_results": {"notes": ["The remaining notes are on the crystal's structure and ground state.", "Its Ce comes out tetravalent, with no moment, which is doubtful in a compound without N, O, F or Cl: in our tests Ce was trivalent in all 30 such compounds that had a gap and a measured structure, though most of their formulas ask for that. So the real crystal, if it exists, may have moments on Ce, and then a narrower gap or none, whatever the method's usual error."]}, "run_times": {"this_property": ["HSE06 single point with band energies, 2 runs (8 atoms, bands at 8 k-points): 2.6 min (48 k-points) and 4.2 min (80 k-points) on 16 vCPUs (Intel Xeon).", "r²SCAN+SOC single point with band energies (8 atoms, 32 k-points, with a search for the band edges over many further k-points): 12 s on 16 vCPUs (Intel Xeon).", "HSE06+SOC single point with band energies (8 atoms, 48 k-points, bands at 2 k-points): 10 min on 16 vCPUs (Intel Xeon).", "r²SCAN single point, 2 runs (8 atoms): 6 s (54 k-points) and 17 s (200 k-points) on 4 vCPUs.", "r²SCAN single point with band energies, 3 runs (8 atoms, 54 k-points): from 14 s (bands at 19 k-points) to 28 s (bands at 114 k-points) on 4 vCPUs (Intel Xeon), summing to 64 s.", "Together these used 4.6 vCPU-hours."]}}